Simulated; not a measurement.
{"formula": "ScAl7N8", "space_group": "Cm", "property": "a dopant's or impurity's charge states, levels and formation energy", "of": {"defect": "Sn on Al's site", "site": ["Al", "2a", 0.5068, 0, 0.0055]}, "series": ["Guests on Al's site in ScAl7N8 (Cm)", "Sn on Al's site in different crystals"], "results": {"r²SCAN": {"method": {"name": "r²SCAN supercell at one k-point, searched from several starting structures in PBEsol, corrected for its size, and set against HSE06's band edges, with the energies of the states that are stable or nearly so from a larger supercell of 128 atoms", "program": "VASP 6.6.1 for the supercells and the alignment of the band edges, and our DFT code for the host's permittivities, gap in HSE06 and competing phases, with our own scripts for the search, the relaxations and the size correction", "known_error": "As it's run here, 16 levels of single donors were 0.12 eV from measured ones on average, or 39% of their mean depth. It gave no value for 4 more, which may be the harder ones. The tests of the method as it's run here weren't blind: the calculation, and our rules for which values count, were refined after results on those cases had been seen, though nothing was fitted to them. With earlier builds and no larger supercell, a blind test missed our pass mark on 20 donors, whose depths were 0.15 eV from measured ones on average (75% of the mean depth). Formation energies were checked only for 8 interstitial 3d metals in Si, and were 0.43 eV (16%) from measured ones on average, and mostly too low.", "formation_energies": "They are VASP's, all lowered by 0.08 eV, which is our DFT code's difference from it on single points at a charge of +1, each with its own elements. That is because VASP's PAW files here are lighter."}, "values": {"host_band_gap_in_HSE06_eV": 5.35, "stable_charges": [1, 0, -1, -2], "transition_levels": [{"charges": "+1/0", "above_valence_band_eV": 4.16, "below_conduction_band_eV": 1.19}, {"charges": "0/-1", "above_valence_band_eV": 4.21, "below_conduction_band_eV": 1.13}, {"charges": "-1/-2", "above_valence_band_eV": 5.2, "below_conduction_band_eV": 0.14}], "formation_energy_with_fermi_level_at_valence_band_top_eV": {"+1": -1.04, "0": 3.12, "-1": 7.33, "-2": 12.54, "-3": 18.08, "-4": 24.22}, "formation_energy_with_fermi_level_in_mid_gap_eV": 1.64, "growth_for_these_energies": {"favours_the_defect": "most", "chemical_potentials_from_elements_at_0_K_eV": {"Sn": 0.0, "Al": -2.23}, "in_equilibrium_with": ["the phases into which the crystal would decompose, in its place", "N₂ gas at 1000 K and 1 bar", "elemental Sn", "solid AlN from the Materials Project"]}, "unpaired_electrons": {"+1": 0, "0": 1, "-1": 0, "-2": 1}, "capture_of_a_carrier": {"charge_before": 0, "captures": "hole", "zero_phonon_line_eV": 4.16, "relaxation_energy_eV": 1.09, "mean_phonon_energy_meV": 62, "huang_rhys_factor": 17.7, "classical_barrier_to_nonradiative_capture_eV": 2.16, "emission_peak_if_radiative_eV": 3.07, "emission_width_at_300_K_eV": 0.67}}, "bader_charges": {"method": "Bader's partition of r²SCAN's density in our DFT code, on VASP's structures and spins, in units of e. They are usually much smaller than formal charges.", "by_the_cell's_charge": {"+1": {"guest": 2.03, "atom_that_it_replaces": 2.5, "nearest_neighbours": [{"element": "N", "count": 4, "mean_charge": -2.13, "in_the_perfect_crystal": -2.42}]}, "0": {"guest": 1.51, "atom_that_it_replaces": 2.5, "nearest_neighbours": [{"element": "N", "count": 4, "mean_charge": -2.16, "in_the_perfect_crystal": -2.42}]}, "−1": {"guest": 1.08, "atom_that_it_replaces": 2.5, "nearest_neighbours": [{"element": "N", "count": 4, "mean_charge": -2.22, "in_the_perfect_crystal": -2.42}]}, "−2": {"guest": 0.58, "atom_that_it_replaces": 2.5, "nearest_neighbours": [{"element": "N", "count": 4, "mean_charge": -2.25, "in_the_perfect_crystal": -2.42}]}}}, "second_code": {"method": "Our DFT code repeated the stable states in r²SCAN as single points on VASP's structures and spins, with its own PAW files and its own energies of the elements. It then searched each for a lower electronic state, with the spin free and the atoms held. The structures, the band edges, any change in a larger supercell and any hydrogen-like estimate are taken from the first calculation, so those aren't checked.", "levels_above_valence_band": {"(+1/0)": {"VASP_eV": 4.16, "dft_eV": 4.18, "difference_as_percent_of_the_gap": 0.3}, "(0/−1)": {"VASP_eV": 4.21, "dft_eV": 4.21, "difference_as_percent_of_the_gap": -0.1}, "(−1/−2)": {"VASP_eV": 5.2, "dft_eV": 5.21, "difference_as_percent_of_the_gap": 0.1}}, "formation_energy_from_the_elements_in_mid_gap": {"VASP_eV": 3.94, "dft_eV": 3.86, "difference_as_percent": -2.0}, "search_by_charge": {"+1": "It found no state more than 0.05 eV lower.", "0": "It found no state more than 0.05 eV lower.", "−1": "It found no state more than 0.05 eV lower.", "−2": "It found no state more than 0.05 eV lower."}}, "g0w0": {"method": "Our DFT code ran G₀W₀ from r²SCAN, without spin–orbit coupling, on the host's own cell, with a k-mesh of 3×3×3, and on the defect's closed shells, with the supercell's 64 sites and one k-point. A closed shell's quasiparticle gives the level with the atoms held, and our own code corrects that for the cell's size, taking its charge as a point. VASP's energy of the relaxation that follows is added where an electron leaves, and subtracted where one arrives. A level that takes several electrons at once is the mean of its steps. These levels weren't converged in the cell's size or checked against measurements, and a d or f level can depend strongly on the functional from which G₀W₀ starts.", "host's_gap_eV": 5.98, "levels": {"(+1/0)": {"r²SCAN's_level_as_percent_of_HSE06's_gap": 78, "G₀W₀'s_level_above_its_valence_band_eV": 4.46, "as_percent_of_its_gap": 75, "steps": [{"from_charge": 1, "to_charge": 0, "G₀W₀'s_level_with_the_atoms_held_eV": 5.35, "r²SCAN's_relaxation_energy_eV": 0.95, "change_in_a_larger_supercell_eV": 0.06}]}, "(0/−1)": {"r²SCAN's_level_as_percent_of_HSE06's_gap": 79, "G₀W₀'s_level_above_its_valence_band_eV": 4.36, "as_percent_of_its_gap": 73, "steps": [{"from_charge": -1, "to_charge": 0, "G₀W₀'s_level_with_the_atoms_held_eV": 3.4, "r²SCAN's_relaxation_energy_eV": 0.84, "change_in_a_larger_supercell_eV": 0.12}]}, "(−1/−2)": {"r²SCAN's_level_as_percent_of_HSE06's_gap": 97, "G₀W₀'s_level_above_its_valence_band_eV": 5.58, "as_percent_of_its_gap": 93, "steps": [{"from_charge": -1, "to_charge": -2, "G₀W₀'s_level_with_the_atoms_held_eV": 6.51, "r²SCAN's_relaxation_energy_eV": 1.03, "change_in_a_larger_supercell_eV": 0.1}]}}}}, "HSE06": {"method": {"name": "HSE06 supercell at one k-point, with the atoms relaxed from where r²SCAN left them after a search in PBEsol, and corrected for its size, with r²SCAN's changes of energy in a larger supercell of 128 atoms", "program": "Our DFT code, after the semilocal runs in VASP 6.6.1, with our own scripts for the search, the relaxations and the size correction", "known_error": "As it's run here, 19 levels of single donors were 0.10 eV from measured ones on average, or 32% of their mean depth. It gave no value for 1 more, which may be the harder ones. The tests of the method as it's run here weren't blind: the calculation, and our rules for which values count, were refined after results on those cases had been seen, though nothing was fitted to them. With an earlier build of VASP, no larger supercell and the atoms held, a blind test missed our pass mark on 20 donors, whose depths were 0.13 eV from measured ones on average (59% of the mean depth)."}, "values": {"host_band_gap_eV": 5.35, "stable_charges": [1, -1, -2], "further_charges_may_be_stable": true, "transition_levels": [{"charges": "+1/-1", "above_valence_band_eV": 4.17, "below_conduction_band_eV": 1.17}, {"charges": "-1/-2", "above_valence_band_eV": 5.19, "below_conduction_band_eV": 0.15}]}}, "DD-RSH-CAM": {"method": {"name": "DD-RSH-CAM supercell at one k-point, with the atoms relaxed from where r²SCAN left them after a search in PBEsol, and corrected for its size, with r²SCAN's changes of energy in a larger supercell of 128 atoms", "program": "Our DFT code, after the semilocal runs in VASP 6.6.1, with our own scripts for the search, the relaxations and the size correction", "known_error": "As it's run here, 20 levels of single donors were 0.15 eV from measured ones on average, or 50% of their mean depth, and mostly too deep. The tests of the method as it's run here weren't blind: the calculation, and our rules for which values count, were refined after results on those cases had been seen, though nothing was fitted to them. With an earlier build of VASP, no larger supercell and the atoms held, a blind test missed our pass mark on 17 donors, whose depths were 0.19 eV from measured ones on average (79% of the mean depth)."}, "values": {"host_band_gap_eV": 6.0, "stable_charges": [1, -1, -2, -3], "further_charges_may_be_stable": true, "transition_levels": [{"charges": "+1/-1", "above_valence_band_eV": 4.75, "below_conduction_band_eV": 1.26}, {"charges": "-1/-2", "above_valence_band_eV": 5.76, "below_conduction_band_eV": 0.24}, {"charges": "-2/-3", "above_valence_band_eV": 5.95, "below_conduction_band_eV": 0.05}]}}}, "agreement": "The functionals r²SCAN, HSE06 and DD-RSH-CAM agree that this defect can turn positive (a donor level) or negative (an acceptor level), but not on its charges: in r²SCAN it is stable at a charge of +1, 0, −1 and −2; in HSE06 at +1, −1 and −2; in DD-RSH-CAM at +1, −1, −2 and −3. A level counts here however deep it is, and needn't dope the crystal. Further charges may be stable in HSE06 and DD-RSH-CAM. Of the levels that can be compared, (−1/−2) differs most: r²SCAN, HSE06 and DD-RSH-CAM put it 97%, 97% and 96% of the way up their gaps, and differ by 1% of the gap. These results aren't independent: the hybrids start from r²SCAN's structures and spins, or from each other's, and try no other charge, and r²SCAN takes HSE06's band edges.", "formation_energy_from_the_elements_in_mid_gap": {"about": "The guest comes from its element at 0 K, and any atom that it replaces returns to its own, so no compound limits their chemical potentials. The Fermi level is in the middle of HSE06's gap, and each method has its own lowest charge there. The elements have r²SCAN's structures and magnetic orders in each method, but for weak moments and moves worth under 0.05 eV, and any change that r²SCAN found in a larger supercell is added in each. Unless it's noted otherwise, the r²SCAN and rev-vdW-DF2 values are VASP's, shifted by our DFT code's difference from it on single points in r²SCAN. The HSE06 value comes from the same code and supercells as its levels, with no dispersion forces. The rev-vdW-DF2 value comes from single points in VASP on r²SCAN's structures and spins, at each charge within 0.5 eV of the lowest in r²SCAN. HSE06's and rev-vdW-DF2's formation energies haven't been checked against measurements.", "r²SCAN": {"program": "VASP, shifted towards our DFT code", "charge": 1, "energy_eV": 3.86}, "HSE06": {"program": "our DFT code", "charge": 1, "energy_eV": 3.85, "by_charge_with_fermi_level_at_valence_band_top_eV": {"+1": 1.17, "−1": 9.52, "−2": 14.71}}, "rev-vdW-DF2": {"program": "VASP, shifted towards our DFT code", "charge": 1, "energy_eV": 3.88}, "agreement": {"on_the_sign": "they agree", "spread_eV": 0.03, "spread_as_percent_of_the_mean_size": 1}}, "explaining_quantities": {"about": "These are for the first supercell, and the charges that came out stable, except those whose energy is only an estimate. Each functional relaxes from the last one's structure, and stops once it's predicted to gain under 8 meV more (16 in r²SCAN, after its first step), so distances may be a few hundredths of an Å off its own minimum, or still the last one's. One k-point can split bonds that should be equal, by as much as 6% for a soft centre in a narrow gap, and so a splitting of that size doesn't show a real distortion. A guest's move off its site may be false too. Orbitals are Kohn–Sham ones at the supercell's one k-point, which misses the band edges, and count from that functional's own valence-band top with no correction for the cell's charge, so they aren't transition levels. The nearest atoms needn't all be bonded.", "host_band_edges_on_r²SCAN's_structure_with_the_mean_potentials_aligned": {"r²SCAN": {"valence_band_top_eV": 0.0, "conduction_band_bottom_eV": 4.67}, "HSE06": {"valence_band_top_eV": -0.62, "conduction_band_bottom_eV": 4.72}}, "host_static_permittivity_in_r²SCAN_principal_values": [8.4, 8.5, 10.1], "r²SCAN": {"moments_and_shares": "within VASP's atomic spheres", "nearest_atoms_of_the_replaced_atom_Å": {"N": [1.87, 1.87, 1.93, 1.95]}, "by_charge": {"+1": {"no_atom_moved_in_this_functional": true, "nearest_atoms_Å": {"N": [2.02, 2.02, 2.07, 2.11]}, "guest_off_its_site_Å": 0.03, "largest_move_of_a_host_atom_Å": 0.16, "the_cell's_moment_μB": 0, "highest_filled_orbital": {"eV": -0.11, "percent_on_the_guest": 1}, "lowest_empty_orbital": {"eV": 4.32, "percent_on_the_guest": 26}}, "0": {"no_atom_moved_in_this_functional": true, "nearest_atoms_Å": {"N": [2.09, 2.12, 2.17, 2.27]}, "guest_off_its_site_Å": 0.17, "largest_move_of_a_host_atom_Å": 0.35, "the_cell's_moment_μB": 1, "moment_on_the_guest_μB": 0.17, "highest_filled_orbital": {"eV": 2.97, "percent_on_the_guest": 29}, "lowest_empty_orbital": {"eV": 3.94, "percent_on_the_guest": 29}}, "-1": {"nearest_atoms_Å": {"N": [2.13, 2.23, 2.24, 2.55]}, "guest_off_its_site_Å": 0.24, "largest_move_of_a_host_atom_Å": 0.6, "the_cell's_moment_μB": 0, "highest_filled_orbital": {"eV": 2.76, "percent_on_the_guest": 28}, "lowest_empty_orbital": {"eV": 4.74, "percent_on_the_guest": 25}}, "-2": {"no_atom_moved_in_this_functional": true, "nearest_atoms_Å": {"N": [2.28, 2.28, 2.44, 2.53]}, "guest_off_its_site_Å": 0.27, "largest_move_of_a_host_atom_Å": 0.83, "the_cell's_moment_μB": 1, "moment_on_the_guest_μB": 0.15, "highest_filled_orbital": {"eV": 3.39, "percent_on_the_guest": 31}, "lowest_empty_orbital": {"eV": 4.34, "percent_on_the_guest": 32}}}}, "HSE06": {"moments_and_shares": "Hirshfeld's and Voronoi's, in our DFT code", "nearest_atoms_of_the_replaced_atom_Å": {"N": [1.88, 1.88, 1.93, 1.96]}, "by_charge": {"+1": {"nearest_atoms_Å": {"N": [2.01, 2.01, 2.05, 2.08]}, "guest_off_its_site_Å": 0.03, "largest_move_of_a_host_atom_Å": 0.13, "the_cell's_moment_μB": 0, "highest_filled_orbital": {"eV": -0.13, "percent_on_the_guest": 0}, "lowest_empty_orbital": {"eV": 5.33, "percent_on_the_guest": 20}}, "-1": {"nearest_atoms_Å": {"N": [2.11, 2.21, 2.23, 2.56]}, "guest_off_its_site_Å": 0.24, "largest_move_of_a_host_atom_Å": 0.6, "the_cell's_moment_μB": 0, "highest_filled_orbital": {"eV": 2.97, "percent_on_the_guest": 25}, "lowest_empty_orbital": {"eV": 5.56, "percent_on_the_guest": 19}}, "-2": {"nearest_atoms_Å": {"N": [2.27, 2.27, 2.43, 2.55]}, "guest_off_its_site_Å": 0.26, "largest_move_of_a_host_atom_Å": 0.82, "the_cell's_moment_μB": 1, "moment_on_the_guest_μB": 0.27, "highest_filled_orbital": {"eV": 3.7, "percent_on_the_guest": 26}, "lowest_empty_orbital": {"eV": 5.06, "percent_on_the_guest": 25}}}}, "DD-RSH-CAM": {"moments_and_shares": "Hirshfeld's and Voronoi's, in our DFT code", "nearest_atoms_of_the_replaced_atom_Å": {"N": [1.87, 1.87, 1.94, 1.96]}, "by_charge": {"+1": {"nearest_atoms_Å": {"N": [2.01, 2.01, 2.04, 2.08]}, "guest_off_its_site_Å": 0.03, "largest_move_of_a_host_atom_Å": 0.13, "the_cell's_moment_μB": 0, "highest_filled_orbital": {"eV": -0.16, "percent_on_the_guest": 0}, "lowest_empty_orbital": {"eV": 6.21, "percent_on_the_guest": 18}}, "-1": {"nearest_atoms_Å": {"N": [2.11, 2.2, 2.22, 2.59]}, "guest_off_its_site_Å": 0.24, "largest_move_of_a_host_atom_Å": 0.62, "the_cell's_moment_μB": 0, "highest_filled_orbital": {"eV": 3.15, "percent_on_the_guest": 26}, "lowest_empty_orbital": {"eV": 6.43, "percent_on_the_guest": 20}}, "-2": {"nearest_atoms_Å": {"N": [2.26, 2.27, 2.44, 2.56]}, "guest_off_its_site_Å": 0.24, "largest_move_of_a_host_atom_Å": 0.82, "the_cell's_moment_μB": 1, "moment_on_the_guest_μB": 0.27, "highest_filled_orbital": {"eV": 3.94, "percent_on_the_guest": 27}, "lowest_empty_orbital": {"eV": 5.98, "percent_on_the_guest": 25}}, "-3": {"nearest_atoms_Å": {"N": [2.27, 2.41, 2.54, 2.72]}, "guest_off_its_site_Å": 0.4, "largest_move_of_a_host_atom_Å": 0.9, "the_cell's_moment_μB": 0, "highest_filled_orbital": {"eV": 3.69, "percent_on_the_guest": 29}, "lowest_empty_orbital": {"eV": 6.58, "percent_on_the_guest": 16}}}}}, "structure": {"host": {"relaxed_in": "r²SCAN", "relaxed_by": "our DFT code", "cell": {"a": 10.037, "b": 6.322, "c": 7.426, "beta": 132.42}, "sites": [["Sc", "2a", 0, 0, 0], ["Al", "2a", 0.0914, 0, 0.6677], ["Al", "2a", 0.5068, 0, 0.0055], ["Al", "2a", 0.5827, 0, 0.6645], ["Al", "4b", 0.2545, 0.253, 0.5017], ["Al", "4b", 0.3413, 0.2476, 0.1728], ["N", "2a", 0.2063, 0, 1.0004], ["N", "2a", 0.2828, 0, 0.6684], ["N", "2a", 0.7005, 0, 0.0034], ["N", "2a", 0.7621, 0, 0.6476], ["N", "4b", 0.0329, 0.2643, 0.1804], ["N", "4b", 0.4455, 0.2523, 0.5034]], "starting_structure": "an ordered model of a disordered alloy, made by putting other elements into a structure from the Materials Project or the Crystallography Open Database and relaxing it with the learned potential PET-OMat"}, "defect_in_r²SCAN": {"supercell_vectors_Å": [[-5.012, 6.322, 5.48], [5.012, 6.322, -5.48], [-5.026, 6.322, -5.484]], "the_16_nearest_atoms_from_the_guest_by_charge_Å": {"+1": [["N", -0.65, 1.6, 1.05], ["N", -0.65, -1.6, 1.05], ["N", -0.59, 0.0, -1.99], ["N", 2.11, 0.0, 0.0], ["N", -2.91, 0.0, -0.02], ["Al", -2.51, 0.0, -1.88], ["Al", -2.54, 1.6, 0.95], ["Al", -2.54, -1.6, 0.95], ["Al", 2.55, 0.0, -1.89], ["Sc", -0.01, 3.21, -0.02], ["Al", 0.03, 1.58, 2.79], ["Al", 2.6, -1.63, 0.96], ["Al", 2.6, 1.63, 0.96], ["Sc", -0.01, -3.21, -0.02], ["Al", 0.03, -1.59, 2.79], ["Al", 0.02, 1.64, -2.8]], "0": [["N", -0.7, -1.65, 1.08], ["N", -0.83, 1.52, 1.23], ["N", -0.73, -0.18, -2.04], ["N", 2.26, -0.17, 0.07], ["Sc", -0.07, 2.99, 0.05], ["N", -3.04, -0.13, 0.02], ["Al", -0.05, 1.46, -2.72], ["Al", 2.51, -0.15, -1.84], ["Al", 2.57, 1.47, 1.01], ["Al", -2.6, -0.15, -1.84], ["Al", -2.66, 1.46, 1.02], ["Al", -0.05, 1.45, 2.88], ["Al", -2.59, -1.7, 0.99], ["Al", -0.05, -1.79, -2.76], ["Sc", -0.08, -3.29, 0.04], ["Al", -0.03, -1.7, 2.82]], "-1": [["N", -0.68, 1.7, 1.08], ["N", -0.92, -1.54, 1.32], ["N", -0.74, 0.28, -2.09], ["N", 2.54, 0.3, 0.06], ["Sc", -0.04, -2.84, 0.08], ["Al", -0.03, -1.36, -2.7], ["N", -3.03, 0.2, 0.02], ["Al", 2.6, -1.36, 0.98], ["Al", 2.56, 0.24, -1.83], ["Al", -2.59, 0.24, -1.84], ["Al", -0.04, -1.39, 2.89], ["Al", -2.7, -1.39, 1.04], ["Al", -2.57, 1.76, 0.99], ["Al", -0.01, 1.78, 2.81], ["Al", -0.04, 1.86, -2.76], ["Sc", -0.05, 3.34, 0.04]], "-2": [["N", -0.82, -1.56, 1.44], ["N", -0.83, 1.56, 1.44], ["N", 2.42, 0.0, 0.27], ["N", -0.92, 0.0, -2.36], ["Al", 2.46, 0.0, -1.65], ["Sc", -0.11, 3.0, 0.23], ["Sc", -0.11, -3.0, 0.23], ["Al", -0.1, 1.64, -2.56], ["Al", -0.1, -1.64, -2.55], ["N", -3.06, 0.0, 0.16], ["Al", -2.65, 0.0, -1.74], ["Al", 2.57, 1.61, 1.21], ["Al", 2.57, -1.62, 1.21], ["Al", -2.64, 1.54, 1.21], ["Al", -2.64, -1.55, 1.21], ["Al", -0.08, 1.56, 3.09]]}}}, "notes": {"on all the methods": ["Charges from +1 to −5 were calculated, in a supercell of 64 atoms whose images lie 9.8 Å apart. There, at one mean-value k-point, away from Γ, VASP relaxed 144 defect structures with PBEsol, and then, with r²SCAN, the best at each charge that the defect held. A relaxation stops, often at its first step in the second functional, once it is predicted to gain under 4 meV more in the first or 8 meV in the second (16 after its first step), and that gain is counted. One that runs out of steps may have up to 50 meV left. The size correction (after Kumagai and Oba) uses a static permittivity of 8.4 to 10.1 by axis. Of the structures in PBEsol, 36 began from random distortions on the reported site, at charges of +1, 0, −1, −2 and −3. Where PBEsol left other forms near the best there, the lowest few were relaxed in r²SCAN too. Last, eight in PBEsol began from the best structure of a nearby charge. That stage found no clearly lower state that is counted. Since the first supercell's size can decide between close structures, three more of them, at charges of 0, −1 and −3, were relaxed in r²SCAN in a larger one too. No clearly lower state came of that. Each of three sites of Al had its own search through the charges. The numbers here are for the site Al2, on which the defect costs least in r²SCAN, to within 0.05 eV, at a charge of −1. Of the five sites that Al has, only three were calculated.", "The levels on the other sites are only for information, and are from r²SCAN's energies in the first supercell, counted from HSE06's valence-band top. On Al1 it costs 0.01 eV more in mid-gap, and has (+1/−1) at 4.25 eV. On Al4 it costs 0.22 eV more in mid-gap, and has (+1/0) at 4.26 eV; (0/−1) at 4.44 eV; (−1/−2) at 5.12 eV.", "Only the nearest neighbours are listed, so longer bonds may be left out.", "An element's sites are numbered in the order in which the structure lists them.", "Every value leaves out spin–orbit coupling, which in r²SCAN hardly changes the host's gap.", "The host was relaxed with its symmetry kept. On a coarser k-mesh that both codes took, VASP's gap with the supercell's PAW files differs from our DFT code's in HSE06 by −0.011 eV (−0.2%), and in DD-RSH-CAM by −0.051 eV (−0.8%). The conduction-band bottom is set by our DFT code's gap, so depths below it from VASP's cells would change by as much against VASP's own.", "DD-RSH-CAM's share of exact exchange comes from the electronic permittivity in r²SCAN, and wasn't made self-consistent. Fitted to the screening in the random-phase approximation on r²SCAN's bands, its inverse range is 1.42 Å⁻¹.", "The search can still miss a lower structure. In 91 settled defects of a random sample, twelve further random starting structures at each charge that they held lowered the least energy at some Fermi level by over 0.1 eV in 11, in r²SCAN's first supercell. The median of those falls was 0.4 eV (17% of the gap), and the largest 1.9 eV. Counting unstable charges too, 27 of 424 states fell by over 0.1 eV. This record's values include no such further random structures.", "To scale any error here, 0.1 eV is 1.9% of this crystal's gap in HSE06. The tests and other runs of ours that the methods' notes cite mostly used earlier builds of the programs."], "on r²SCAN": ["Aligned by the mean electrostatic potential, HSE06's valence-band top lies 0.62 eV below r²SCAN's, and its conduction-band bottom 0.05 eV above r²SCAN's, whose gap is 4.67 eV with the supercell's settings. Unless it is said below, a deep level stays put while those edges move, so its depth changes by that edge's shift.", "With r²SCAN, VASP also relaxed the states that are stable or nearly so in a larger supercell, of 128 atoms whose images lie 11.9 Å apart, and corrected them likewise. That changed their energies by +0.02 eV at +1, +0.08 eV at 0, +0.20 eV at −1, +0.31 eV at −2 and +0.57 eV at −3. The results include those changes, while the structures and the relaxation that follows a capture are the first cell's. Any other charge takes the change of the nearest one that was repeated. Counting from the valence-band top, the first cell alone gave (+1/−1) at 4.10 eV; (−1/−2) at 5.10 eV; (−2/−3) at 5.28 eV. A still larger cell might move (0/−1) and (−1/−2) by up to as much again, either way.", "At a charge of +1, it has 4 N at 2.02 to 2.11 Å, where Al had 4 N at 1.87 to 1.95 Å. At a charge of 0, with one unpaired electron and 80% of the atoms' spin on one Sn and three N, it has 4 N at 2.09 to 2.27 Å, where Al had 4 N at 1.87 to 1.95 Å. At a charge of −1, it has 4 N at 2.13 to 2.55 Å, where Al had 4 N at 1.87 to 1.95 Å. At a charge of −2, with one unpaired electron and 51% of the atoms' spin on one Sn and two N, it has 4 N at 2.28 to 2.53 Å, where Al had 4 N at 1.87 to 1.95 Å, and lies 0.3 Å off the site, and one N atom has moved 0.8 Å away from the defect's site.", "These energies put the crystal 84 meV per atom above its competing phases of other formulas, so it is taken as level with them, which narrows the chemical potentials' range or fixes them.", "At a charge of 0 the defect can capture a hole from the valence-band top, which frees 4.16 eV. The atoms then move, by 2.5 amu^½ Å in mass-weighted distance, and give 1.09 eV to phonons, so the emission peaks at 3.07 eV. Of that relaxation, 0.23 eV is the correction for the cell's size, mostly for the ions' polarisation beyond it. The motion and its forces are only those within the cell. By the forces that set off that motion, the phonons' mean energy is 62 meV, and so the Huang–Rhys factor is 18. That makes the band 0.61 eV wide at half its height in the cold, and 0.67 eV at 300 K. The two states' parabolas cross 2.2 eV up, which is the classical barrier to capture without light. Any error in HSE06's gap passes into these energies. Stiff modes rule the phonons' mean energy, so the Huang–Rhys factor is a lower bound. The hole is taken from its band's edge, though by this method it first traps itself in this crystal, by 0.40 eV, which would lower the zero-phonon line by as much. In our tests of an earlier version of this method in GaN, emission peaks were 0.15 to 0.9 eV too low, or 4 to 26% of its gap.", "That near the conduction-band bottom, and at so high a charge, (−1/−2) may not lie in the gap at all, given the error of the correction for the cell's size.", "With the Fermi level at the valence-band top, the formation energy is 30.31 eV at a charge of −5. By these runs that charge is never stable, and in a larger cell the defect may not keep it.", "N₂ is taken as no richer than at 1000 K and 1 bar, and all else is at 0 K. With the Fermi level less than 1.04 eV above the valence-band top its energy is below zero, so it would form until it had pushed the Fermi level back. No growth is in equilibrium with so unstable a crystal. ", "The size correction reaches 2.0 eV in the first supercell, so the energy at a charge of −4 is less sure. The charge 0 is stable by only 0.02 eV, which is within this method's error, so it may not be stable at all. HSE06 often makes so wide a gap too narrow, by a few tenths of an eV or, in the widest, by over 2 eV, so levels may lie further from one edge or both than is given, and one just inside the true gap may be missed. The edges' error also passes into the formation energies of charged states, and of those with a shallow or localised carrier.", "The chemical potentials rest on energies at 0 K in r²SCAN, by our DFT code, of the elements, the host and any competing phases, each relaxed within its symmetry and searched for lower magnetic states in small cells. Those phases were picked from lists of known and predicted crystals by earlier calculations and learned potentials' estimates, so one may have been missed. Unmeasured cells that seem to be only the host with a little of the guest weren't counted."], "on HSE06": ["Our DFT code then relaxed the perfect cell and seven of the defect's structures in HSE06, on the same lattice. The perfect cell's atoms moved by up to 0.01 Å, which gained 0.01 eV, and the defect's structures were given the same moves beforehand. The valence-band top and the gap of 5.35 eV are HSE06's by our DFT code for the crystal's own cell, whose atoms were relaxed likewise, but on a k-mesh and with its symmetry kept. That hardly changed the gap.", "At each structure's end our DFT code searched for a lower electronic state, with the net spin free. The atoms were held in that search, so it can miss a state that is lower only once they have moved. For the states that count it found none more than 0.03 eV lower.", "With r²SCAN, VASP also relaxed the states that are stable or nearly so in a larger supercell, of 128 atoms whose images lie 11.9 Å apart, and corrected them likewise. That changed their energies by +0.02 eV at +1, +0.08 eV at 0, +0.20 eV at −1, +0.31 eV at −2 and +0.57 eV at −3. HSE06 wasn't run in that cell, and its energies at those charges are given the same changes. A still larger cell might move a level by up to as much again, either way. Any other charge takes the change of the nearest one that was repeated.", "As the Fermi level rises through the gap, the defect's charge goes from +1 to −1, then −2. (+1/−1) lies 4.17 eV above the valence-band top and 1.17 eV below the conduction-band bottom. It takes more than one electron at once, but there the charge 0 lies 0.05 eV higher, so near that a negative U isn't shown. (−1/−2) lies 5.19 eV above the valence-band top and 0.15 eV below the conduction-band bottom.", "Counting from the valence-band top, the study from r²SCAN's energies, in the same gap, has (+1/0) at 4.16 eV; (0/−1) at 4.21 eV; (−1/−2) at 5.20 eV.", "At a charge of +1, it has 4 N at 2.01 to 2.08 Å, where Al had 4 N at 1.88 to 1.95 Å. At a charge of −1, it has 4 N at 2.11 to 2.56 Å, where Al had 4 N at 1.88 to 1.95 Å. At a charge of −2, with one unpaired electron, it has 4 N at 2.27 to 2.55 Å, where Al had 4 N at 1.88 to 1.95 Å, and lies 0.3 Å off the site, and one N atom has moved 0.8 Å away from the defect's site.", "The defect's own relaxation in HSE06 gained 0.01 eV at +1, 0.01 eV at 0, 0.01 eV at −1, 0.01 eV at −2, 0.01 eV at −3, 0.01 eV at −4 and 0.01 eV at −5.", "The following capture's numbers are only for information, and aren't settled, since one of its two states isn't counted as stable. At a charge of −1 the defect can capture a hole from the valence-band top, which frees 4.13 eV. The atoms then move, by 1.9 amu^½ Å in mass-weighted distance, and give 0.90 eV to phonons, so the emission peaks at 3.23 eV. Of that relaxation, 0.22 eV is the correction for the cell's size, mostly for the ions' polarisation beyond it. The motion and its forces are only those within the cell. By the forces that set off that motion, the phonons' mean energy is 63 meV, and so the Huang–Rhys factor is 14. That makes the band 0.56 eV wide at half its height in the cold, and 0.61 eV at 300 K. The two states' parabolas cross 2.9 eV up, which is the classical barrier to capture without light. Any error in HSE06's gap passes into these energies. This capture is at the level (0/−1), 4.13 eV above the valence-band top and 1.22 eV below the conduction-band bottom. That isn't among the levels above, since the state at a charge of 0 misses being stable by 0.05 eV where it comes nearest. In that state, with one unpaired electron and 66% of the atoms' spin on one Sn and three N, it has 4 N at 2.07 to 2.27 Å, where Al had 4 N at 1.88 to 1.95 Å.", "That near the conduction-band bottom, and at so high a charge, (−1/−2) may not lie in the gap at all, given the error of the correction for the cell's size.", "HSE06 often makes so wide a gap too narrow, by a few tenths of an eV or, in the widest, by over 2 eV, so levels may lie further from one edge or both than is given, and one just inside the true gap may be missed."], "on DD-RSH-CAM": ["Our DFT code then relaxed the perfect cell and seven of the defect's structures in DD-RSH-CAM, on the same lattice. The perfect cell's atoms moved by up to 0.01 Å, which gained 0.01 eV, and the defect's structures were given the same moves beforehand. The valence-band top and the gap of 6.00 eV are DD-RSH-CAM's by our DFT code for the crystal's own cell, whose atoms were relaxed likewise, but on a k-mesh and with its symmetry kept. That hardly changed the gap. DD-RSH-CAM's share of exact exchange falls from 100% at short range to 22% at long range, which is the inverse of the crystal's electronic permittivity, and is half way between at 0.3 Å.", "At each structure's end our DFT code searched for a lower electronic state, with the net spin free. The atoms were held in that search, so it can miss a state that is lower only once they have moved. For the states that count it found none more than 0.03 eV lower.", "With r²SCAN, VASP also relaxed the states that are stable or nearly so in a larger supercell, of 128 atoms whose images lie 11.9 Å apart, and corrected them likewise. That changed their energies by +0.02 eV at +1, +0.08 eV at 0, +0.20 eV at −1, +0.31 eV at −2 and +0.57 eV at −3. DD-RSH-CAM wasn't run in that cell, and its energies at those charges are given the same changes. A still larger cell might move a level by up to as much again, either way. Any other charge takes the change of the nearest one that was repeated.", "As the Fermi level rises through the gap, the defect's charge goes from +1 to −1, then −2, then −3. (+1/−1) lies 4.75 eV above the valence-band top and 1.26 eV below the conduction-band bottom. It takes more than one electron at once, but there the charge 0 lies 0.03 eV higher, so near that a negative U isn't shown. (−1/−2) lies 5.76 eV above the valence-band top and 0.24 eV below the conduction-band bottom. (−2/−3) lies 5.95 eV above the valence-band top and 0.05 eV below the conduction-band bottom.", "Counting from the valence-band top, the study from r²SCAN's energies, in HSE06's gap of 5.3 eV, has (+1/0) at 4.16 eV; (0/−1) at 4.21 eV; (−1/−2) at 5.20 eV. That puts (+1/0) 1.18 eV, (0/−1) 1.14 eV and (−1/−2) 0.14 eV below HSE06's conduction-band bottom.", "At a charge of +1, it has 4 N at 2.01 to 2.08 Å, where Al had 4 N at 1.87 to 1.96 Å. At a charge of −1, it has 3 N at 2.11 to 2.22 Å, where Al had 4 N at 1.87 to 1.96 Å (of which 1 N is now 2.59 Å away). At a charge of −2, with one unpaired electron, it has 4 N at 2.26 to 2.56 Å, where Al had 4 N at 1.87 to 1.96 Å, and one N atom has moved 0.8 Å away from the defect's site. At a charge of −3, it has 4 N at 2.27 to 2.72 Å, where Al had 4 N at 1.87 to 1.96 Å, and lies 0.4 Å off the site, and one N atom has moved 0.9 Å away from the defect's site.", "The defect's own relaxation in DD-RSH-CAM gained 0.01 eV at +1, 0.01 eV at 0, 0.02 eV at −1, 0.02 eV at −2, 0.02 eV at −3, 0.03 eV at −4 and 0.02 eV at −5.", "The following capture's numbers are only for information, and aren't settled, since one of its two states isn't counted as stable. At a charge of −1 the defect can capture a hole from the valence-band top, which frees 4.72 eV. The atoms then move, by 2.0 amu^½ Å in mass-weighted distance, and give 0.92 eV to phonons, so the emission peaks at 3.80 eV. Of that relaxation, 0.22 eV is the correction for the cell's size, mostly for the ions' polarisation beyond it. The motion and its forces are only those within the cell. By the forces that set off that motion, the phonons' mean energy is 64 meV, and so the Huang–Rhys factor is 14. That makes the band 0.57 eV wide at half its height in the cold, and 0.62 eV at 300 K. The two states' parabolas cross 3.9 eV up, which is the classical barrier to capture without light. Any error in DD-RSH-CAM's gap passes into these energies. This capture is at the level (0/−1), 4.72 eV above the valence-band top and 1.29 eV below the conduction-band bottom. That isn't among the levels above, since the state at a charge of 0 misses being stable by 0.03 eV where it comes nearest. In that state, with one unpaired electron and 67% of the atoms' spin on one Sn and three N, it has 4 N at 2.07 to 2.27 Å, where Al had 4 N at 1.87 to 1.96 Å.", "That near the conduction-band bottom, and at so high a charge, (−1/−2) and (−2/−3) may not lie in the gap at all, given the error of the correction for the cell's size.", "The charge −2 is stable by only 0.10 eV, which is within this method's error, so it may not be stable at all."]}, "run_times": ["HSE06 single point, with a search for lower states, in our DFT code, 2 runs (64 atoms): 113 to 160 s each on 8 vCPUs (AMD EPYC, Intel Xeon).", "HSE06 relaxation, with a search for lower states, in our DFT code, 9 runs (64 atoms): 65 to 801 s each on 8 vCPUs (AMD EPYC, Intel Xeon).", "HSE06 band edges of the host in our DFT code (16 atoms): 15 s on 16 vCPUs (AMD EPYC).", "HSE06 relaxation of the host's own cell in our DFT code (16 atoms): 73 s on 8 vCPUs (Intel Xeon).", "HSE06 band edges of the host in our DFT code (16 atoms): 43 s on 8 vCPUs (AMD EPYC).", "DD-RSH-CAM single point, with a search for lower states, in our DFT code, 2 runs (64 atoms): 198 to 251 s each on 8 vCPUs (AMD EPYC, Intel Xeon).", "DD-RSH-CAM relaxation, with a search for lower states, in our DFT code, 9 runs (64 atoms): 95 to 2,075 s each on 8 vCPUs (AMD EPYC, Intel Xeon).", "DD-RSH-CAM band edges of the host in our DFT code (16 atoms): 23 s on 16 vCPUs (AMD EPYC).", "DD-RSH-CAM relaxation of the host's own cell in our DFT code (16 atoms): 127 s on 8 vCPUs (Intel Xeon).", "DD-RSH-CAM band edges of the host in our DFT code (16 atoms): 192 s on 8 vCPUs (Intel Xeon).", "HSE06 single point of a reference in our DFT code, 2 runs (1 to 2 atoms): 12 to 26 s each on 8 vCPUs (AMD EPYC).", "r²SCAN single point, with a search for lower states, in our DFT code, 5 runs (64 atoms): 20 to 203 s each on 8 vCPUs (AMD EPYC, Intel Xeon).", "r²SCAN single point of a reference in our DFT code, 2 runs (1 to 2 atoms): 3 to 5 s each on 8 vCPUs (AMD EPYC).", "G₀W₀ of the host in our DFT code (16 atoms): 19 s on 16 vCPUs (AMD EPYC).", "G₀W₀ of a doped supercell in our DFT code, 2 runs (64 atoms): 93 to 103 s each on 16 vCPUs (Intel Xeon)."]}